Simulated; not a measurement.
{"formula": "BaCeCl5", "space_group": "C2/c", "property": "orbital make-up of the electronic states", "method": {"name": "r²SCAN+U (U = 1 eV on Ce), with Löwdin's projections of the states", "program": "dft", "known_error": "We haven't tested it with a U on an f shell, and without a U another choice of orbitals often changes a share by 10 to 60% of itself, and typically moves a centre by 0.1 eV, or by 0.3 for an early metal's d and 0.7 for a metal's p."}, "notes": ["The DFT code projects the states on free atoms' orbitals, made orthogonal by Löwdin's method, and our own script averages over energy, so counts and shares are approximate.", "A shell's centre is the mean energy of the middle 80% of its filled states, over all its element's atoms, and its marks are the means around their 10% and 90% points. Its count includes its share of the bonds, so a formally empty shell has one too.", "Energies are from the valence-band top, and states are counted down to −12 eV, or −17 for Ba 5p, Ce 5d and Cl 3p. A shell may have gaps between its marks, so its centre is a mean and needn't be a level. Weight in a distant band can pull a mark far out, and the centre too.", "The U lowers the filled states of the shell that it acts on and raises the empty ones, so these figures depend on its size.", "The shares of the highest filled and the lowest empty state are means over any states that are degenerate with them. Those within 0.3 eV can differ, since a flatter band nearby can outweigh that state.", "Most metals' empty p shells aren't projected on, so their neighbours' counts and shares take in part of that weight.", "The empty d shell of Ba is projected on for the shares, and not for the counts.", "The d shells of Ba and Ce are wide enough to take in part of the neighbours' states, so their weight in the filled states can be too high.", "These states are calculated without spin–orbit coupling, which would split Ba 5p and Ce 4f.", "The remaining notes are on the crystal's structure and ground state.", "In our tests on UO₂, CeO₂ and CeF₃, the gap in r²SCAN+U was about 1 to 3 eV too narrow (against the measured gaps in Chen and Kaltsoyannis, J. Phys. Chem. C 126, 11426, 2022; Lukens et al., Chemical Science, 2023; and Itoh et al., Journal of Luminescence, 2009).", "r²SCAN+U can choose the wrong magnetic order, or give one to a crystal that really has none."], "caution": "The crystal's structure or ground state is in some doubt; see the notes after the results.", "values": {"filled_shells": {"Ba 5p": {"electrons_per_atom": 6.0, "centre_eV": -12.44, "lower_mark_eV": -12.7, "upper_mark_eV": -12.3}, "Ce 5d": {"electrons_per_atom": 1.5, "centre_eV": null, "lower_mark_eV": null, "upper_mark_eV": -2.5}, "Ce 4f": {"electrons_per_atom": 1.2, "centre_eV": -0.22, "lower_mark_eV": -2.5, "upper_mark_eV": 0.0}, "Cl 3p": {"electrons_per_atom": 5.6, "centre_eV": -2.9, "lower_mark_eV": -4.0, "upper_mark_eV": -1.9}}, "shares_within_0.3_eV_of_the_valence_band_top_percent": {"Ce 4f": 97, "Cl 3p": 3}, "shares_within_0.3_eV_of_the_conduction_band_bottom_percent": {"Ce 4f": 97, "Cl 3p": 1, "Ce 5d": 1}, "shares_of_the_highest_filled_state_percent": {"Ce 4f": 95, "Cl 3p": 4}, "shares_of_the_lowest_empty_state_percent": {"Ce 4f": 98, "Ce 5d": 1}, "other_spins_edge_below_the_valence_band_top_eV": 1.39, "other_spins_edge_above_the_conduction_band_bottom_eV": 0.87, "top_and_bottom_have_opposite_spins": false}, "structure": {"cell": {"a": 5.579, "b": 19.679, "c": 6.993, "beta": 93.09}, "sites": [["Ba", "4e", 0, 0.1742, 0.25], ["Ce", "4e", 0, 0.4221, 0.25], ["Cl", "4e", 0, 0.8706, 0.25], ["Cl", "8f", 0.0068, 0.3087, 0.9942], ["Cl", "8f", 0.2462, 0.4649, 0.6025]], "relaxed_in": "r²SCAN+U (U = 1 eV on Ce)", "starting_structure": "a calculated one, made by putting other elements into a structure from the Materials Project or the Crystallography Open Database and relaxing it with the learned potential PET-OMat"}, "ground_state": {"method": "r²SCAN+U", "program": "dft", "energy_above_hull_meV_per_atom": 3, "magnetic_order": "ferromagnetic", "kind_of_order_is_decided_in_this_method": false}, "notes_on_the_results": {"notes": ["Part of Ce 5d lies far down, among the s bands, which pull its lower mark down to −15.0 eV, and can pull its centre too, which comes out at −5.08 eV, so neither is given as a value.", "The highest energy at which Ba 5p holds most of the states is −12.20 eV, and the next band begins 7.70 eV above that.", "The remaining notes are on the crystal's structure and ground state.", "The magnetic order is undecided, since the lowest states are too close to rank with confidence.", "The gap depends on the order: in r²SCAN+U and on the same k-points, another state, with opposed spins and no net moment, has a gap that is 0.06 eV wider.", "The electrons with a U may settle in several states, and this is the lowest that a search found in this cell."]}, "run_times": {"this_property": ["r²SCAN+U single point with density of states, 2 runs (14 atoms, 100 k-points, 968-point k-mesh for the density of states, spin-polarised): 2.3 to 3.0 min each on 16 vCPUs (Intel Xeon).", "Of these, the runs added for the analysis of the shells (methods run: r²SCAN+U) used 49 vCPU-minutes.", "Of these, the runs added for the analysis of the band edges (methods run: r²SCAN+U) used 37 vCPU-minutes.", "A calculation may also rest on runs that weren't added for it."]}}